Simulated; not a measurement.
{"formula": "Cu2O(SeO4)", "space_group": "C2/m", "property": "orbital make-up of the electronic states", "method": {"name": "r²SCAN+U (U = 3 eV on Cu), with Löwdin's projections of the states", "program": "our DFT code", "known_error": "In our tests on eleven compounds of Cr to Ni, VASP's U, which acts on other orbitals than our DFT code's, gave the d states 1 to 9 points more of the valence edge, in one made the lowest empty state another band's, and moved the d states' centre up by up to 0.4 eV and the anion's p down by up to 0.6 in the five where those were compared, while another choice of orbitals often changes a share by 10 to 60% of itself."}, "notes": ["Our DFT code projects the states on free atoms' orbitals, made orthogonal by Löwdin's method, and our own script averages over energy, so counts and shares are approximate.", "A shell's centre is the mean energy of the middle 80% of its filled states, over all its element's atoms, and its marks are the means around their 10% and 90% points. Its count includes its share of the bonds, so a formally empty shell has one too.", "What a shell has below the lowest energy that is counted, as in the 2s bands of N, O and F, is left out, so its count can be short.", "Energies are from the valence-band top, and states are counted down to −12 eV. A shell may have gaps between its marks, so its centre is a mean and needn't be a level. Weight in a distant band can pull a mark far out, and the centre too.", "The U lowers the filled states of the shell that it acts on and raises the empty ones, so these figures depend on its size.", "The shares of the highest filled and the lowest empty state are means over any states that are degenerate with them. Those within 0.3 eV can differ, since a flatter band nearby can outweigh that state.", "The rest of the states lies in shells that aren't named, such as most elements' outer s, or in no orbital, as between the atoms. Most metals' empty p shells aren't projected on, so their neighbours' counts and shares take in part of that weight.", "These states are calculated without spin–orbit coupling, which would split Se 4p.", "The remaining notes are on the crystal's structure and ground state.", "In our tests on ten oxides and oxychlorides of divalent Cu, the gap in r²SCAN with a U missed measured ones by 0.4 eV on average, and was from 1.0 too narrow to 0.4 too wide.", "r²SCAN+U can choose the wrong magnetic order, or give one to a crystal that really has none."], "caution": "The crystal's structure or ground state is in some doubt; see the notes after the results.", "structure": {"cell": {"a": 9.475, "b": 6.396, "c": 7.856, "beta": 121.6}, "sites": [["Cu", "4e", 0.25, 0.25, 0], ["Cu", "4i", 0.0637, 0, 0.2088], ["Se", "4i", 0.3998, 0, 0.6835], ["O", "4i", 0.1527, 0, 0.0258], ["O", "4i", 0.286, 0, 0.4394], ["O", "4i", 0.2986, 0, 0.7992], ["O", "8j", 0.0213, 0.2895, 0.7471]], "relaxed_in": "r²SCAN+U (U = 3 eV on Cu)", "starting_structure": "a calculated one from the Open Quantum Materials Database"}, "values": {"filled_shells": {"Cu 3d": {"electrons_per_atom": 9.2, "centre_eV": -3.24, "lower_mark_eV": -5.4, "upper_mark_eV": -1.3}, "Se 4p": {"electrons_per_atom": 1.4, "centre_eV": -6.45, "lower_mark_eV": -7.3, "upper_mark_eV": -3.2}, "O 2p": {"electrons_per_atom": 5.0, "centre_eV": -3.28, "lower_mark_eV": -7.1, "upper_mark_eV": -0.9}}, "shares_within_0.3_eV_of_the_valence_band_top_percent": {"O 2p": 65, "Cu 3d": 30, "the rest": 5}, "shares_within_0.3_eV_of_the_conduction_band_bottom_percent": {"Cu 3d": 66, "O 2p": 23, "Se 4p": 1, "the rest": 10}, "shares_of_the_highest_filled_state_percent": {"O 2p": 64, "Cu 3d": 30, "Se 4p": 1, "the rest": 5}, "shares_of_the_lowest_empty_state_percent": {"Cu 3d": 62, "O 2p": 24, "Se 4p": 1, "the rest": 13}}, "ground_state": {"method": "r²SCAN+U", "program": "our DFT code", "energy_above_hull_meV_per_atom": 11, "magnetic_order": "antiferromagnetic"}, "notes_on_the_results": {"notes": ["The remaining notes are on the crystal's structure and ground state.", "In rougher runs, whose k-points may differ, another magnetic order has nearly the lowest one's energy, and a gap in r²SCAN+U that is about 0.4 eV narrower.", "In its magnetic order, a distortion shifts atoms by up to 0.01 Å, which is averaged out in the structure that is given.", "The electrons with a U may settle in several states, and this is the lowest that a search found in this cell."]}, "run_times": {"this_property": ["Our DFT code, r²SCAN+U single point with density of states (32 atoms, 48 k-points, 504-point k-mesh for the density of states, spin-polarised): 4.2 min on 16 vCPUs (AMD EPYC)."]}}